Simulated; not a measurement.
{"material": "amorphous SiO₂/largely crystalline HfO₂ with an oxide layer of 75% Na and 25% Tb", "family": "dipole layers between amorphous silica and largely crystalline hafnia", "design": {"dopant": "Na", "codopant": "Tb", "share": 25}, "added_cations_1e14_per_cm2": {"Na": 5.44, "Tb": 1.81}, "method": "Learned potentials made this structure. NEP89 quenched the two films, and PET-MAD relaxed them, and then, with every mass set to 25 u, melted the middle of the stack at 5000 K, held it at 3200 K for 4.5 ps, cooled it to 1400 K in 9 ps and then to 100 K, and relaxed it. r²SCAN in our DFT code at 500 eV (PAW, Γ point, dipole correction) then relaxed it for up to 12 steps, towards 0.12 eV/Å. Atoms tagged 0 stayed where the potentials put them, and those tagged 2 moved as one body. The undoped stacks' and crystalline oxides' values were calculated beforehand in our DFT code, with the same PAW files. A threshold shift is the vacuum step of a blank, which is the same stack with a layer of HfO₂, less this stack's. The learned potential is poor for open 4f shells, so it melted Y in place of Tb, and only the DFT relaxation tells the two apart. There Tb is trivalent, with its 4f electrons held in the core, so their levels are left out of the gap.", "check_against_measurements": "This method missed its check: for six elements, differences between mean shifts were 0.32 V off, where 0.25 was allowed and predicting no change gives 0.44. That supports a large change's direction, and not its size. The other quantities are unchecked. No measured shift was compared for Na. No measured shift was compared for Tb.", "limits": "There is no silicon channel, gate metal or fixed charge, and the layer was put at the interface by hand. The potentials have no explicit long-range electrostatics. PET-MAD's energies favour large dipoles more than r²SCAN's do, so it probably exaggerates differences between layers. The slab's free faces can set its gap. The melt's height is fixed by an assumed volume for each oxide, which the added thickness mostly repeats.", "note": "This is one small glass. Its step scatters from glass to glass by 0.6 to 1.2 V, depending on the layer, so only the mean of many is a prediction. A state's shares are as our DFT code divides it among the atoms, and another division would give other shares.", "caution": "Some of these results are doubtful; see the notes after them.", "zero_of_the_shifts": "The blank only adds HfO₂ to HfO₂, which should shift nothing, yet its vacuum step lies 0.26 ± 0.05 V from that of the stack with no layer, for an unknown cause. So the zero of these shifts is unsure by about that much, and those from the blank were mostly more negative than the measured ones.", "threshold_shift_of_all_cells_V": {"mean": -1.317, "standard_error": 0.083, "cells": 126, "mean_from_the_stack_with_no_layer": -1.059}, "r2SCAN": {"vacuum_step_hafnia_less_silica_eV": 0.103, "slab_gap_eV": 3.978, "highest_filled_state_shares": {"Si": 0.0, "O": 0.93, "Hf": 0.05, "Tb": 0.0, "Na": 0.02}, "lowest_empty_state_shares": {"Si": 0.24, "O": 0.68, "Hf": 0.0, "Tb": 0.0, "Na": 0.08}, "threshold_shift_V": -2.016, "largest_force_left_eV_per_angstrom": 0.117, "dopants": {"Na": {"effective_coordination_number": 4.39, "oxygen_bond_angstrom": 2.443, "share_of_its_oxygens_on_Si": 0.73, "share_of_its_oxygens_on_Hf": 0.35}, "Tb": {"effective_coordination_number": 5.67, "oxygen_bond_angstrom": 2.298, "share_of_its_oxygens_on_Si": 0.64, "share_of_its_oxygens_on_Hf": 0.55}}, "Si_O_Si_bridges": 42, "oxygens_on_one_Si": 12, "O_O_bonds": 0}, "structure_from_the_learned_potentials": {"cell_angstrom": [10.5, 10.5, 28.0], "elements": "Si Si O O O O Si Si O Si Si Si O O Si O O O O O Si Si Si O Si Si O O Si Si O Si O O O O O Si Si O O O O O O O O O O O Si O Si O O O Si O O O Si O O O O O O O O Si Si O O O O O O O O Hf Hf O Hf Hf O O Hf O O Hf Hf O O O Hf O O O O O O O Hf O O Hf Hf Hf Hf O O Hf Hf O O O Hf Hf O O O O O O Hf O O Hf Hf O O O O Hf O O Hf O O O Hf O Hf O O O Tb Na O Tb O Na O Na Na O Na Na", "tags": "01010001011101111101010101100000111011110001101110110101101000011001101012222211222222211221121212121111111222211221222111212212121221111122111111111111111111", "positions_angstrom": [[0.085, 1.847, 6.084], [1.018, 8.082, 9.097], [5.733, 1.923, 8.746], [1.465, 2.684, 11.184], [9.48, 2.924, 5.452], [9.494, 8.159, 6.024], [8.336, 3.964, 6.079], [2.395, 8.411, 11.803], [6.788, 7.422, 5.794], [3.044, 3.192, 11.278], [6.851, 2.057, 9.934], [1.063, 0.383, 15.237], [6.843, 3.628, 5.505], [1.642, 7.15, 12.55], [5.242, 7.616, 10.885], [2.971, 4.797, 11.716], [5.894, 6.134, 11.143], [10.439, 0.039, 14.077], [8.656, 5.58, 5.975], [9.674, 8.011, 13.996], [0.212, 9.227, 6.375], [0.063, 3.498, 11.233], [4.4, 2.756, 8.351], [9.399, 2.763, 12.11], [8.275, 7.118, 6.456], [8.849, 7.209, 9.554], [3.821, 2.376, 12.397], [4.267, 8.167, 5.012], [3.259, 9.254, 5.763], [3.869, 7.798, 8.131], [1.657, 8.867, 5.651], [5.261, 3.991, 5.766], [7.591, 2.245, 14.111], [8.31, 5.878, 10.375], [3.746, 7.599, 11.4], [4.216, 2.88, 5.141], [6.12, 8.819, 11.529], [6.731, 10.206, 12.194], [7.134, 5.052, 11.13], [3.661, 3.177, 9.732], [1.594, 2.156, 5.535], [10.28, 0.24, 5.888], [2.362, 7.375, 8.559], [5.03, 7.996, 9.286], [1.412, 8.802, 10.502], [8.092, 7.309, 8.076], [8.315, 1.655, 9.273], [2.758, 9.744, 12.546], [6.795, 3.608, 10.424], [3.715, 9.208, 7.333], [8.492, 3.355, 13.401], [8.647, 8.614, 10.212], [5.203, 6.975, 5.692], [7.585, 4.616, 12.644], [8.313, 3.641, 7.66], [8.277, 9.983, 12.657], [9.165, 9.491, 14.006], [0.012, 2.103, 7.685], [10.433, 6.902, 9.253], [4.516, 6.73, 7.131], [3.172, 1.799, 5.812], [5.078, 5.465, 5.066], [3.427, 1.845, 7.423], [0.377, 4.977, 11.853], [10.003, 3.613, 9.716], [3.462, 0.288, 5.255], [4.916, 3.97, 7.378], [5.861, 0.151, 13.467], [6.647, 0.843, 10.992], [9.313, 2.744, 8.554], [1.773, 5.519, 12.574], [0.502, 9.185, 7.993], [8.193, 9.788, 15.27], [4.278, 4.378, 21.175], [1.801, 2.622, 22.933], [4.61, 6.127, 22.986], [9.86, 2.62, 22.987], [1.802, 6.125, 22.933], [0.012, 7.908, 17.232], [9.34, 6.207, 17.761], [3.168, 9.624, 21.46], [7.05, 9.626, 22.931], [5.755, 7.873, 22.561], [0.504, 4.37, 22.562], [4.278, 0.875, 21.176], [1.75, 7.875, 20.974], [0.503, 7.871, 22.561], [0.289, 0.425, 16.678], [5.647, 9.861, 18.775], [0.506, 0.87, 22.562], [8.418, 9.623, 21.459], [2.732, 7.853, 17.198], [5.732, 2.385, 18.64], [9.53, 0.872, 21.175], [4.146, 2.744, 17.499], [7.0, 7.871, 20.974], [2.887, 9.491, 19.295], [1.801, 9.623, 22.933], [0.336, 9.759, 18.928], [7.052, 6.126, 22.934], [0.181, 6.181, 19.289], [3.159, 0.893, 17.507], [7.0, 4.209, 18.778], [5.054, 2.138, 15.73], [8.156, 2.602, 19.395], [1.458, 7.889, 18.832], [1.456, 4.428, 18.803], [3.167, 6.127, 21.46], [5.753, 0.873, 22.562], [4.61, 9.624, 22.986], [7.048, 2.623, 22.931], [4.04, 9.465, 17.462], [9.358, 9.609, 17.435], [9.861, 6.121, 22.984], [1.75, 4.374, 20.976], [4.6, 6.167, 15.394], [8.417, 2.621, 21.46], [8.418, 6.122, 21.459], [4.608, 2.627, 22.988], [8.217, 9.639, 19.271], [2.975, 2.732, 19.326], [5.257, 9.952, 15.944], [9.528, 4.369, 21.176], [0.563, 2.618, 18.528], [3.168, 2.626, 21.459], [7.0, 0.873, 20.975], [7.801, 0.776, 17.123], [5.753, 4.375, 22.563], [6.682, 0.857, 15.373], [6.998, 4.375, 20.977], [5.212, 4.662, 17.937], [1.75, 0.876, 20.975], [9.529, 7.872, 21.172], [6.78, 8.073, 18.899], [5.217, 7.57, 17.82], [2.797, 6.103, 19.209], [7.005, 0.927, 18.924], [2.761, 4.207, 17.046], [4.279, 7.876, 21.173], [9.86, 9.621, 22.986], [1.55, 0.95, 18.802], [7.835, 6.171, 19.335], [3.966, 6.078, 17.157], [8.017, 7.902, 17.339], [8.132, 4.674, 17.286], [1.872, 5.086, 14.104], [3.65, 0.672, 13.934], [4.44, 4.403, 14.024], [9.508, 4.108, 14.369], [0.846, 3.773, 15.457], [0.366, 5.059, 17.097], [6.966, 9.5, 9.012], [2.323, 9.876, 15.266], [9.34, 6.141, 13.139], [6.339, 7.781, 15.564], [1.731, 1.827, 14.84], [1.37, 7.735, 15.096], [9.948, 10.266, 11.076]]}, "structure_after_r2SCAN": {"cell_angstrom": [10.5, 10.5, 28.0], "elements": "Si Si O O O O Si Si O Si Si Si O O Si O O O O O Si Si Si O Si Si O O Si Si O Si O O O O O Si Si O O O O O O O O O O O Si O Si O O O Si O O O Si O O O O O O O O Si Si O O O O O O O O Hf Hf O Hf Hf O O Hf O O Hf Hf O O O Hf O O O O O O O Hf O O Hf Hf Hf Hf O O Hf Hf O O O Hf Hf O O O O O O Hf O O Hf Hf O O O O Hf O O Hf O O O Hf O Hf O O O Tb Na O Tb O Na O Na Na O Na Na", "tags": "01010001011101111101010101100000111011110001101110110101101000011001101012222211222222211221121212121111111222211221222111212212121221111122111111111111111111", "positions_angstrom": [[0.085, 1.847, 6.084], [1.004, 8.067, 9.084], [5.733, 1.923, 8.746], [1.383, 2.749, 11.144], [9.48, 2.924, 5.452], [9.494, 8.159, 6.024], [8.336, 3.964, 6.079], [2.28, 8.394, 11.842], [6.788, 7.422, 5.794], [2.957, 3.277, 11.221], [6.843, 2.105, 9.911], [0.751, 0.661, 15.084], [6.843, 3.628, 5.505], [1.498, 7.16, 12.59], [5.149, 7.668, 10.883], [2.838, 4.871, 11.687], [5.799, 6.185, 11.062], [10.277, -0.057, 13.959], [8.656, 5.58, 5.975], [9.12, 8.074, 14.166], [0.212, 9.227, 6.375], [-0.024, 3.556, 11.21], [4.4, 2.756, 8.351], [9.274, 2.845, 12.056], [8.275, 7.118, 6.456], [8.862, 7.211, 9.536], [3.752, 2.45, 12.311], [4.267, 8.167, 5.012], [3.259, 9.254, 5.763], [3.869, 7.798, 8.131], [1.657, 8.867, 5.651], [5.261, 3.991, 5.766], [7.298, 2.416, 13.855], [8.248, 5.9, 10.3], [3.664, 7.657, 11.437], [4.216, 2.88, 5.141], [6.023, 8.881, 11.498], [6.569, 10.299, 12.147], [7.043, 5.124, 11.038], [3.621, 3.235, 9.693], [1.594, 2.156, 5.535], [10.28, 0.24, 5.888], [2.362, 7.375, 8.559], [4.986, 8.04, 9.291], [1.357, 8.778, 10.503], [8.092, 7.309, 8.076], [8.307, 1.675, 9.277], [2.513, 9.736, 12.621], [6.747, 3.663, 10.355], [3.715, 9.208, 7.333], [8.317, 3.492, 13.277], [8.709, 8.604, 10.234], [5.203, 6.975, 5.692], [7.47, 4.758, 12.552], [8.313, 3.641, 7.66], [8.102, 10.064, 12.604], [8.847, 9.614, 14.017], [0.012, 2.103, 7.685], [10.432, 6.872, 9.206], [4.516, 6.73, 7.131], [3.172, 1.799, 5.812], [5.078, 5.465, 5.066], [3.427, 1.845, 7.423], [0.239, 5.043, 11.812], [9.97, 3.667, 9.678], [3.462, 0.288, 5.255], [4.916, 3.97, 7.378], [5.645, 0.277, 13.351], [6.571, 0.887, 10.929], [9.313, 2.744, 8.554], [1.622, 5.514, 12.598], [0.502, 9.185, 7.993], [7.934, 10.247, 15.195], [3.703, 4.966, 20.933], [1.226, 3.211, 22.691], [4.036, 6.716, 22.745], [9.285, 3.209, 22.745], [1.227, 6.714, 22.692], [-0.482, 8.522, 17.033], [8.86, 6.783, 17.46], [2.593, 10.213, 21.218], [6.475, 10.215, 22.689], [5.18, 8.462, 22.319], [-0.071, 4.958, 22.32], [3.703, 1.464, 20.934], [1.175, 8.464, 20.732], [-0.072, 8.46, 22.319], [-0.139, 0.972, 16.407], [5.131, 10.459, 18.434], [-0.069, 1.459, 22.321], [7.844, 10.212, 21.218], [2.198, 8.284, 17.019], [5.189, 2.995, 18.612], [8.955, 1.461, 20.933], [3.729, 3.291, 17.34], [6.426, 8.46, 20.732], [2.352, 10.073, 19.001], [1.226, 10.211, 22.691], [-0.175, 10.388, 18.715], [6.477, 6.715, 22.692], [-0.352, 6.74, 19.034], [2.697, 1.489, 17.265], [6.537, 4.806, 18.546], [4.793, 2.656, 15.64], [7.66, 3.181, 19.138], [0.921, 8.467, 18.609], [0.966, 5.058, 18.565], [2.592, 6.716, 21.218], [5.178, 1.462, 22.32], [4.035, 10.212, 22.745], [6.473, 3.211, 22.69], [3.458, 9.97, 17.156], [8.848, 10.199, 17.251], [9.286, 6.71, 22.743], [1.175, 4.963, 20.735], [4.087, 6.694, 15.136], [7.842, 3.209, 21.219], [7.843, 6.71, 21.218], [4.033, 3.216, 22.746], [7.668, 10.227, 19.057], [2.405, 3.288, 19.112], [4.756, 10.453, 15.659], [8.953, 4.958, 20.934], [0.17, 3.213, 17.944], [2.593, 3.215, 21.218], [6.425, 1.462, 20.734], [7.356, 1.343, 16.932], [5.178, 4.964, 22.321], [6.303, 1.287, 15.205], [6.423, 4.964, 20.735], [4.784, 5.212, 17.644], [1.176, 1.465, 20.733], [8.954, 8.461, 20.931], [6.244, 8.66, 18.646], [4.692, 8.137, 17.556], [2.284, 6.646, 19.006], [6.458, 1.505, 18.706], [2.34, 4.736, 16.878], [3.704, 8.464, 20.931], [9.285, 10.21, 22.744], [1.089, 1.543, 18.542], [7.325, 6.748, 19.078], [3.48, 6.594, 16.902], [7.507, 8.488, 17.129], [7.662, 5.245, 17.023], [1.662, 4.999, 14.087], [3.393, 0.822, 13.831], [4.155, 4.61, 14.085], [9.251, 4.21, 14.328], [0.448, 3.87, 15.592], [-0.037, 5.703, 16.799], [7.012, 9.555, 9.125], [2.032, 10.206, 15.372], [9.19, 6.249, 13.131], [5.841, 8.241, 15.307], [1.406, 2.017, 14.495], [0.893, 8.02, 15.036], [10.012, 10.177, 11.294]]}, "notes_on_the_results": {"known_limit": "Where our DFT code holds a lanthanide's 4f shell in the core, it uses pslibrary's PAW files with an added f projector. That projector was set by agreement with VASP, so a repeat in VASP isn't wholly independent. "}, "run_times": ["melt and quench of 2 cells with the learned potential PET-MAD, 64 runs (158 atoms): 2,491 to 6,196 s each on 4 vCPUs (AMD EPYC, Intel Xeon).", "r²SCAN relaxation in our DFT code, 127 runs (158 atoms): 100 to 1,220 s each on 16 vCPUs (AMD EPYC, Intel Xeon).", "HSE06 single point in our DFT code, 4 runs (158 atoms): 748 to 918 s each on 16 vCPUs (Intel Xeon)."]}